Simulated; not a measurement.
{"formula": "BiNiSe", "space_group": "Pmn2_1", "property": "magnetic moments under pressure", "method": {"name": "r²SCAN, from cells of slightly less and more volume with the shape and atoms relaxed, at 0 K", "program": "dft", "known_error": "In our tests of r²SCAN on three strongly magnetic metals, the net moment's fall with pressure was within 12% of the measured one in two of them, but three times too small in YFe₂, and in 29 crystals whose d ln m/d ln V was 1 or more, another meta-GGA found no magnetic order in half, and typically differed by a factor of two in the rest."}, "notes": ["The values leave out spin–orbit coupling."], "caution": "The crystal's structure or ground state is in some doubt; see the notes after the results.", "structure": {"cell": {"a": 3.873, "b": 5.162, "c": 6.243}, "sites": [["Bi", "2a", 0, 0.0262, 0], ["Ni", "2a", 0, 0.2863, 0.3665], ["Se", "2a", 0, 0.4644, 0.7282]], "relaxed_in": "r²SCAN", "starting_structure": "a calculated one from the Alexandria database"}, "values": {"log_moment_slope_with_log_volume": 6.93, "hydrostatic_bulk_modulus_GPa": 83.3}, "ground_state": {"method": "r²SCAN", "program": "dft", "energy_above_hull_meV_per_atom": 12, "magnetic_order": "ferromagnetic"}, "notes_on_the_results": {"notes": ["With 2% less and more volume (steps of 0.02 in ln V), and the shape and atoms relaxed, in the same magnetic order, the pressure changes by +1.76 and −1.57 GPa, which is a bulk modulus of 83.3 GPa. Each 1% of volume changes a by 0.36%, b by 0.31% and c by 0.32%.", "The integral of the spin density's size, which is 0.17 μB per atom, changes by −13.47% when squeezed and by +14.24% when stretched, so d ln m/d ln V is 6.93. The net moment changes by −0.043 and +0.044 μB per formula unit.", "The remaining notes are on the crystal's structure and ground state.", "DFT often gives a metal weak moments that the real one lacks, so this one's may not be real."]}, "run_times": {"this_property": ["r²SCAN relaxation in a fixed cell, 6 runs (6 atoms, 704 k-points, spin-polarised): from 31 s (1 step) to 92 s (4 steps) on 16 vCPUs (Intel Xeon), summing to 6.1 min."]}}